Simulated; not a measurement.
{"title": "Selective deposition: a molecule's loss from a full layer of EtOH [ethanol] on amorphous SiO₂ with 4.1 OH per nm², by H₂O [water]", "notation": "A star marks what is bound to the surface. Where an atom or a bond is called the face's, it may be the layer's.", "scope": "Only a few sorts of loss were searched, and “the by-product” is whatever leaves the layer. No other isomer of what leaves was searched.", "series": [{"series": "Selective deposition: a molecule's loss from a layer of EtOH [ethanol] on each surface, by H₂O [water]", "what_changes": "the surface"}, {"series": "Selective deposition: a molecule's loss from a layer of each inhibitor on amorphous SiO₂ with 4.1 OH per nm², by H₂O [water]", "what_changes": "the inhibitor"}, {"series": "Selective deposition: a molecule's loss from a layer of EtOH [ethanol] on amorphous SiO₂ with 4.1 OH per nm², by each co-reactant", "what_changes": "the co-reactant"}], "method": {"slab": "The slab was cut from a glass that the learned potential PET-MAD-S 1.6 quenched from the melt, and that r²SCAN+rVV10 relaxed to zero stress. Its lower part is held, and the cut bonds there are capped with H or OH. That potential chose which silanols to condense, and annealed the top, and r²SCAN+rVV10 then chose among several forms. It carries a layer of C₂H₅O from EtOH, held by O–Si bonds, in place of some of the face's OH (EtOH + OH* → C₂H₅O* + H₂O), with 5 in the cell, or 3.4 per nm². Learned potentials proposed that packing, and it's full by our own criterion. For each sort of loss up to three molecules were tried, from the half that the potential finds better held (or the nearest pairs, for a disulfide), and the easiest is given. A weaker one may go sooner, and the last ones later. For this record DFT relaxed all but the 34 held atoms of the slab's 131 (Si₂₉C₁₀H₃₂O₆₀), in a periodic cell of 12.05 by 12.04 Å at 91° (1.45 nm²) that is 27.5 Å high.", "dft": "Plane-wave PAW DFT, with a cutoff of 540 eV (around which the plane waves fade out), the Γ point alone, Gaussian smearing of 0.01 eV and a dipole correction. Each gas is one molecule in a box, at the same cutoff. Structures were converged on r²SCAN+rVV10's own forces, to 0.03 eV/Å unless a doubt says otherwise, by our optimiser, in which a learned potential only chooses the next point. Each energy is then a single point with a search for lower electronic states, magnetic ones included. The values in HSE06-D3(BJ), optB88-vdW, rev-vdW-DF2 and ωB97M-V are such single points on r²SCAN+rVV10's structures, and not those methods' own minima or saddles.", "search_for_poses": "The bound state is the lowest unreacted one that the searches for reactions met, so only places near the reacting sites were tried.", "search_for_reactions": "The sorts of reaction were chosen by rule, from the molecule's groups and the face's sites. Each was searched with the potential PET-MAD (PET-MAD-S 1.6, learned from r²SCAN without spin), with D3(BJ) added, from many docked starts at a few sites of each kind, by climbing from half-made bonds and by driving them. DFT followed the likeliest paths of the likeliest sorts, going by their tops and by how firmly their products are held. A product is its own path's, and a lower one may lie at another site. A saddle has a negative curvature in DFT, and was followed down on both sides. No barrier was searched for between the gas, the bound state and a path's own start. A lower path, or another reaction altogether, may exist.", "warnings": "The optimiser's points go through the program's interface for dynamics, which can warn of a trajectory's energy whenever the search jumps to an unrelated structure. A real change of electronic state at a given structure shows against its single point, and is then listed as a doubt.", "states": "All of these are r²SCAN+rVV10's, unless a key names another method. An atom's number is its place in the cell, and a bonded neighbour is any atom within about 1.3 times the sum of the covalent radii, which at a saddle can be a mere contact. Energies count from the surface before the step, with any arriving gas far away. An imaginary wavenumber is from DFT's curvature along a direction that the optimiser's model gave, so its size is a lower limit. A slab's gap and edges are those of the whole thin slab at its k-points, surface states and underside included, so they aren't the material's own. Where a molecule has no bound empty level, its LUMO is a state of its box. The dipole is the whole cell's, and is positive where its positive end is on top. Lists of vibrations hold the other atoms still, and so can give a smaller imaginary one. Positions are those of the molecule and the atoms that hold it, with the vacuum along +z."}, "known_errors": ["This method's transition states missed our check against measurements: r²SCAN+rVV10 put 18 of 19, mostly of small molecules on silicon and metals, lower against the gas than experiments do, and was off by 0.38 eV on average (76% of their mean size, or 3.7 decades in a rate at 250 °C), and rev-vdW-DF2 by 0.30 eV (59%). A second check judged r²SCAN+rVV10's mean errors by pass marks that we fixed beforehand. Its measurements are mostly of small molecules, and its desorptions mostly of weakly bound ones, near 200 K. The 55 free-energy barriers to desorption from metals were 22% off, mostly too high, which passes, but is no better than guessing one value for all (rev-vdW-DF2 was 30% off, mostly too low, and misses). Without Au and Ag r²SCAN+rVV10's error is 32%, which would miss. The 31 on bare oxides and graphite were 18% off, which passes (rev-vdW-DF2 was 29% off, and misses). The 20 prefactors of desorption were 1.5 decades off, mostly too high, which only just passes, but is no better than guessing one value for all. The 16 free-energy barriers to a first reaction on metals were 26% off, mostly too low, which misses (rev-vdW-DF2 was 26% off, mostly too low, and misses). The 14 free-energy barriers to a layer's decomposition on metals were 51% off, mostly too high, which misses, and is no better than guessing one value for all (rev-vdW-DF2 was 50% off, and misses). The worst was four times too high, in a perfect layer that left its fragments no free site, and 3 more layers gave no value. The 10 chances that a precursor reacts at a collision were 4.2 decades off, too high in 8, which misses, and is no better than guessing one value for all (rev-vdW-DF2 was 4.0 decades off, too high in 8, and misses). About half of those references are our estimates from the dose that saturates a face, whereas the calculation is for its best site. The 12 chances that H₂ or CH₄ reacts at a collision with a metal were 1.6 decades off, too high in 12, which passes (rev-vdW-DF2 was 1.0 decades off, too high in 10, and passes). The 43 full layers' densities were 27% off, which misses. On metals the outcome was right for 42 of 43 molecules that react on heating, and 18 of 27 that leave whole, which misses. Another 5 of its slowest cases hadn't ended. No rate was checked for a precursor of Mo, Ru or Hf, on a native oxide, or for any precursor on a layer.", "Outside the rates, energies are electronic ones, extrapolated to no smearing, with no zero-point, thermal or entropy terms and no spin–orbit coupling. They hold for this slab and coverage, and the slab's size wasn't varied for this case.", "The layer is one small, perfect patch, and its neighbours' rearranging adds noise to every energy. A molecule beside a gap, a step or an earlier loss may go much sooner. One that has made further bonds to the face or to its neighbours, which this layer leaves out, may go much later.", "These are calculated steps on ideal slabs, and no forecast of whether or where a film grows, even where the methods agree. A rule that we built on such steps called 22 of 50 published cases of selective deposition rightly (44%), where always saying “no selectivity” gets 25.", "The SiO₂ slab isn't in its lowest form. The values here count from the slab as it was prepared, unless they say otherwise."], "doubts": ["This is one patch of 1.5 nm² of one glass, whose sites differ from each other and from other patches'. It has strained small rings, and hollows about 5 Å deep."], "binding": {"value": {"quantity": "adsorption energy, which is negative where it binds. With its sign turned it's the barrier to desorption, if none lies in the way of adsorption", "eV": {"r²SCAN+rVV10": -0.62, "HSE06-D3(BJ)": -0.53, "optB88-vdW": -0.61, "rev-vdW-DF2": -0.55, "ωB97M-V": -0.55}, "agreement": "The slab's 5 methods with dispersion agree on the sign, and span 0.09 eV, or 15% of r²SCAN+rVV10's value."}, "held_by": "1 hydrogen bond between its O and the face's H and 2 hydrogen bonds between its H and the face's O", "shortest_distances_Å": {"its O to the face's H": 1.69, "its H to the face's O": 1.85}, "states": {"the surface alone": {"bonded_neighbours_Å": {"H91": "O90 0.97", "O94": "C93 1.44, Si79 1.63"}, "bader_charges_e": {"H91": 0.62, "O94": -1.42}, "gap_eV": {"r²SCAN+rVV10": 5.66, "HSE06-D3(BJ)": 6.73}, "band_edges_from_the_vacuum_eV": {"r²SCAN+rVV10": {"highest_filled": -6.82, "lowest_empty": -1.17}, "HSE06-D3(BJ)": {"highest_filled": -7.67, "lowest_empty": -0.94}}, "dipole_e_Å": 0.09}, "the free molecule": {"bonded_neighbours_Å": {"O132": "H133 0.96, H134 0.96", "H134": "O132 0.96"}, "bader_charges_e": {"O132": -1.13, "H134": 0.57}, "homo_lumo_gap_eV": {"r²SCAN+rVV10": 7.22, "HSE06-D3(BJ)": 7.97}}, "the bound molecule": {"bonded_neighbours_Å": {"H91": "O90 0.99", "O94": "C93 1.44, Si79 1.63", "O132": "H134 0.97, H133 0.97", "H134": "O132 0.97"}, "bader_charges_e": {"H91": 0.65, "O94": -1.41, "O132": -1.22, "H134": 0.61, "sum over the atoms from the gas": 0.0}, "gap_eV": {"r²SCAN+rVV10": 5.58, "HSE06-D3(BJ)": 6.66}, "dipole_e_Å": 0.0}}, "vibrations": {"method": "r²SCAN+rVV10, harmonic, with imaginary wavenumbers written as negative", "moving_atoms": "H3O3", "zero_point_energy_less_the_reactants_eV": 0.12, "wavenumbers_per_cm": [3640, 3585, 3062, 1655, 1171, 936, 914, 886, 700, 604, 589, 575, 461, 348, 340, 193, 178, 146]}, "positions_Å": "Si79 11.33 6.46 14.93; O90 9.08 4.17 14.68; H91 9.35 3.85 15.58; C93 13.20 5.01 16.19; O94 11.80 5.25 15.91; O132 10.11 3.32 16.99; H133 10.47 2.45 16.73; H134 10.82 3.95 16.80"}, "reactions": [{"sort": "the group's replacement by the co-reactant", "equation": "C₂H₅O* + H₂O → EtOH + OH*", "reacting_bonds": {"where_the_path's_search_began": "at a Si atom bonded to four O, for the second molecule that was tried", "bonds_to_form": ["H133–O94", "O132–Si79"], "bonds_to_break": ["O132–H133", "O94–Si79"]}, "outcome": "One saddle was found on the path.", "doubts": ["Some of these results are doubtful; see the notes after them."], "values": [{"quantity": "barrier, from the bound molecule to the highest saddle", "eV": {"r²SCAN+rVV10": 1.57, "HSE06-D3(BJ)": 1.61, "optB88-vdW": 1.55, "rev-vdW-DF2": 1.51, "ωB97M-V": 1.61}, "agreement": "The slab's 5 methods with dispersion span 0.10 eV, or 6% of r²SCAN+rVV10's value."}, {"quantity": "energy of the highest saddle, from the reactants apart", "eV": {"r²SCAN+rVV10": 0.95, "HSE06-D3(BJ)": 1.08, "optB88-vdW": 0.94, "rev-vdW-DF2": 0.96, "ωB97M-V": 1.06}, "agreement": "The slab's 5 methods with dispersion agree on the sign, and span 0.14 eV, or 15% of r²SCAN+rVV10's value."}, {"quantity": "reaction energy with all the products on the surface, from the reactants apart", "eV": {"r²SCAN+rVV10": -0.46, "HSE06-D3(BJ)": -0.42, "optB88-vdW": -0.49, "rev-vdW-DF2": -0.4, "ωB97M-V": -0.43}, "agreement": "The slab's 5 methods with dispersion agree on the sign, and span 0.09 eV, or 20% of r²SCAN+rVV10's value."}, {"quantity": "reaction energy with the by-product in the gas, from the reactants apart", "eV": {"r²SCAN+rVV10": 0.12, "HSE06-D3(BJ)": 0.16, "optB88-vdW": 0.23, "rev-vdW-DF2": 0.15, "ωB97M-V": 0.18}, "agreement": "The slab's 5 methods with dispersion agree on the sign, and span 0.11 eV, or 92% of r²SCAN+rVV10's value."}, {"quantity": "desorption energy of the by-product, which includes the surface's relaxation afterwards, with no barrier searched for", "eV": {"r²SCAN+rVV10": 0.59, "HSE06-D3(BJ)": 0.58, "optB88-vdW": 0.72, "rev-vdW-DF2": 0.55, "ωB97M-V": 0.61}, "agreement": "The slab's 5 methods with dispersion agree on the sign, and span 0.17 eV, or 29% of r²SCAN+rVV10's value."}], "states": [{"state": "the path's start", "is": "a minimum", "energy_eV": -0.45, "lengths_Å": {"H133–O94": 1.94, "O132–Si79": 3.8, "O132–H133": 0.97, "O94–Si79": 1.62}}, {"state": "the saddle", "is": "a saddle", "energy_eV": 0.95, "lengths_Å": {"H133–O94": 1.12, "O132–Si79": 1.84, "O132–H133": 1.32, "O94–Si79": 1.79}, "angles_deg": {"O132–H133–O94": 125, "Si79–O94–H133": 85, "H133–O132–Si79": 77, "O94–Si79–O132": 73}, "imaginary_wavenumber_per_cm": 802, "bonded_neighbours_Å": {"Si79": "O70 1.64, O80 1.64, O68 1.74, O94 1.79, O132 1.84", "O94": "H133 1.12, C93 1.45, Si79 1.79", "O132": "H134 0.96, Si79 1.84", "H133": "O94 1.12"}, "bader_charges_e": {"Si79": 3.34, "O94": -1.34, "O132": -1.33, "H133": 0.65}, "gap_eV": {"r²SCAN+rVV10": 5.68, "HSE06-D3(BJ)": 6.76}, "dipole_e_Å": 0.11}, {"state": "the path's end", "is": "a minimum", "energy_eV": -0.46, "lengths_Å": {"H133–O94": 0.97, "O132–Si79": 1.63, "O132–H133": 1.99, "O94–Si79": 3.54}, "bonded_neighbours_Å": {"Si79": "O70 1.62, O132 1.63, O80 1.64, O68 1.65", "O94": "H133 0.97, C93 1.43", "O132": "H134 0.97, Si79 1.63", "H133": "O94 0.97"}, "bader_charges_e": {"Si79": 3.34, "O94": -1.16, "O132": -1.45, "H133": 0.59}, "gap_eV": {"r²SCAN+rVV10": 4.94, "HSE06-D3(BJ)": 6.05}, "dipole_e_Å": -0.19}, {"state": "the surface after the step", "is": "a minimum", "lengths_Å": {"O132–Si79": 1.62}, "bonded_neighbours_Å": {"Si79": "O132 1.62, O70 1.62, O80 1.64, O68 1.66", "O132": "H134 0.97, Si79 1.62"}, "bader_charges_e": {"Si79": 3.33, "O132": -1.45}, "gap_eV": {"r²SCAN+rVV10": 5.64, "HSE06-D3(BJ)": 6.7}, "band_edges_from_the_vacuum_eV": {"r²SCAN+rVV10": {"highest_filled": -7.18, "lowest_empty": -1.54}, "HSE06-D3(BJ)": {"highest_filled": -8.02, "lowest_empty": -1.33}}, "dipole_e_Å": -0.25}, {"state": "the leaving gas", "is": "a molecule of C₂H₆O", "lengths_Å": {"H133–O94": 0.96}, "bonded_neighbours_Å": {"O94": "H133 0.96, C93 1.43", "H133": "O94 0.96"}, "bader_charges_e": {"O94": -1.11, "H133": 0.56}, "homo_lumo_gap_eV": {"r²SCAN+rVV10": 6.36, "HSE06-D3(BJ)": 6.98}}], "vibrations_at_its_top": {"method": "r²SCAN+rVV10, harmonic, with imaginary wavenumbers written as negative", "moving_atoms": "C2H7O2Si", "zero_point_energy_less_the_reactants_eV": 0.01, "wavenumbers_per_cm": [3833, 3114, 3110, 3087, 3042, 3025, 2155, 1504, 1488, 1482, 1410, 1389, 1311, 1221, 1151, 1116, 1079, 956, 900, 819, 724, 678, 651, 618, 495, 467, 352, 305, 259, 237, 161, 143, 93, 81, 48, -789]}, "positions_Å": {"the saddle": "O68 11.83 6.07 13.60; O70 9.77 6.82 14.74; Si79 11.31 6.52 15.21; O80 12.29 7.81 15.50; C92 13.57 3.67 17.05; C93 13.15 4.19 15.70; O94 11.94 4.98 15.86; H95 13.81 4.50 17.73; H96 14.46 3.05 16.95; H97 12.78 3.07 17.50; H98 13.92 4.82 15.26; H99 12.91 3.38 15.01; O132 10.82 6.45 16.98; H133 11.47 5.31 16.82; H134 9.87 6.44 17.12", "the surface after the step": "O68 11.70 6.14 13.34; O70 9.71 6.84 14.91; Si79 11.29 6.48 14.92; O80 12.15 7.78 15.42; O132 11.68 5.26 15.90; H134 11.13 4.48 15.77"}, "notes_on_the_results": {"doubts": ["Another proposed path, which might be lower, came to nothing in DFT. The path has a hump, at which no saddle was found."]}}], "rates": {"about": "Rates are by transition-state theory, from each named method's energies on r²SCAN+rVV10's structures, with a value for each temperature. The spread is the range of the methods' logarithms. rev-vdW-DF2 and optB88-vdW are close kin, so their agreement shows little. Gases are ideal, with their translation, rigid rotation, symmetry number and spin. Calculated vibrations are r²SCAN+rVV10's harmonic ones, of the whole molecule and of the surface's light atoms that it engages. A small imaginary one counts as real, and any under 50 cm⁻¹ is raised to that. Every site is taken to cover 0.2 nm², to match the calculated one, to ignore its neighbours and to trap each molecule that strikes it while it's empty. Desorption follows from that by detailed balance. “At once” marks a constant over kT/h, about 10¹³ s⁻¹, where this theory fails and no spread is given. A reaction's rate is how fast an unreacted site is converted for good, if that were its only reaction. A layer's group that leaves as a molecule counts as lost only once it's in the gas. The rate includes the wait for a molecule, so it can't exceed the collisions, and methods that all reach that limit may still differ on the barrier. Tunnelling, other conformers and a weakly bound molecule's free gliding are left out, so the spread isn't the whole error. These are single steps on an ideal face, and not rates of growth.", "celsius": [150, 250, 350, 450], "gas_pressure_Pa": 10, "log10_collisions_with_a_site_per_second": [4.8, 4.7, 4.7, 4.7], "the_whole_molecule": {"vibrations": "calculated", "entropy_of_adsorption_J_per_mol_K_at_250_C_and_1_bar": -153, "desorption": {"log10_prefactor_per_second_at_250_C": 16.5, "arrhenius_activation_energy_eV_at_250_C": {"r²SCAN+rVV10": 0.51, "rev-vdW-DF2": 0.44, "optB88-vdW": 0.5, "HSE06-D3(BJ)": 0.42, "ωB97M-V": 0.44}, "log10_rate_constant_per_second": {"r²SCAN+rVV10": [10.4, 11.6, 12.4, 12.9], "rev-vdW-DF2": [11.2, 12.2, 12.9, "at once"], "optB88-vdW": [10.5, 11.7, 12.4, 13.0], "HSE06-D3(BJ)": [11.4, 12.4, 13.1, "at once"], "ωB97M-V": [11.3, 12.3, 12.9, "at once"], "spread": [1.0, 0.8, 0.7, null]}}, "log10_share_of_sites_taken_if_it_did_not_react": {"r²SCAN+rVV10": [-5.7, -6.9, -7.7, -8.3], "rev-vdW-DF2": [-6.4, -7.5, -8.2, -8.7], "optB88-vdW": [-5.7, -6.9, -7.7, -8.3], "HSE06-D3(BJ)": [-6.7, -7.7, -8.4, -8.8], "ωB97M-V": [-6.5, -7.5, -8.2, -8.7], "spread": [1.0, 0.8, 0.7, 0.5]}}, "reactions": [{"equation": "C₂H₅O* + H₂O → EtOH + OH*", "vibrations": "calculated", "over_its_transition_state_from_the_bound_molecule": {"log10_prefactor_per_second_at_250_C": 12.8, "arrhenius_activation_energy_eV_at_250_C": {"r²SCAN+rVV10": 1.48, "rev-vdW-DF2": 1.42, "optB88-vdW": 1.47, "HSE06-D3(BJ)": 1.52, "ωB97M-V": 1.53}, "log10_rate_constant_per_second": {"r²SCAN+rVV10": [-4.8, -1.5, 0.8, 2.5], "rev-vdW-DF2": [-4.1, -0.9, 1.3, 2.9], "optB88-vdW": [-4.7, -1.3, 0.9, 2.6], "HSE06-D3(BJ)": [-5.3, -1.9, 0.5, 2.2], "ωB97M-V": [-5.4, -1.9, 0.5, 2.2], "spread": [1.3, 1.0, 0.8, 0.7]}}, "log10_reverse_rate_constant_per_second": {"r²SCAN+rVV10": [-3.9, -0.9, 1.2, 2.7], "rev-vdW-DF2": [-3.2, -0.4, 1.6, 3.0], "optB88-vdW": [-4.1, -1.0, 1.0, 2.5], "HSE06-D3(BJ)": [-5.0, -1.7, 0.5, 2.0], "ωB97M-V": [-4.9, -1.7, 0.5, 2.1], "spread": [1.8, 1.3, 1.1, 1.0]}, "desorption_of_its_by_product": {"log10_prefactor_per_second_at_250_C": 16.2, "arrhenius_activation_energy_eV_at_250_C": {"r²SCAN+rVV10": 0.48, "rev-vdW-DF2": 0.44, "optB88-vdW": 0.61, "HSE06-D3(BJ)": 0.47, "ωB97M-V": 0.5}, "log10_rate_constant_per_second": {"r²SCAN+rVV10": [10.5, 11.6, 12.4, 12.9], "rev-vdW-DF2": [11.0, 12.0, 12.7, 13.1], "optB88-vdW": [9.0, 10.4, 11.3, 12.0], "HSE06-D3(BJ)": [10.6, 11.7, 12.4, 12.9], "ωB97M-V": [10.3, 11.4, 12.2, 12.7], "spread": [2.0, 1.6, 1.4, 1.1]}}, "log10_chance_that_a_colliding_molecule_reacts_before_it_leaves": {"r²SCAN+rVV10": [-15.3, -13.1, -11.6, -10.4], "rev-vdW-DF2": [-15.4, -13.1, -11.6, -10.5], "optB88-vdW": [-15.2, -13.0, -11.5, -10.4], "HSE06-D3(BJ)": [-16.8, -14.3, -12.6, -11.3], "ωB97M-V": [-16.6, -14.2, -12.5, -11.2], "spread": [1.6, 1.3, 1.1, 0.9]}, "log10_rate_per_site_per_second": {"r²SCAN+rVV10": [-10.5, -8.3, -6.9, -5.8], "rev-vdW-DF2": [-10.6, -8.4, -6.9, -5.8], "optB88-vdW": [-10.4, -8.3, -6.8, -5.7], "HSE06-D3(BJ)": [-12.0, -9.6, -7.9, -6.6], "ωB97M-V": [-11.9, -9.4, -7.8, -6.6], "spread": [1.6, 1.3, 1.1, 0.9]}}]}, "run_times": ["r²SCAN+rVV10 relaxation, with the learned potential PET-MAD choosing the steps, 5 runs (125 to 134 atoms): 44 to 170 s each on 16 vCPUs (AMD EPYC).", "r²SCAN+rVV10 single point, with a search for lower electronic states, 8 runs (125 to 134 atoms): 57 to 90 s each on 16 vCPUs (AMD EPYC).", "r²SCAN+rVV10 relaxation of a molecule in the DFT code, with the learned potential PET-MAD choosing the steps, 2 runs (3 to 9 atoms): 14 to 41 s each on 8 vCPUs (AMD EPYC, Intel Xeon).", "r²SCAN+rVV10 single point of a molecule in the DFT code, with a search for lower electronic states, 2 runs (3 to 9 atoms): 15 to 30 s each on 8 vCPUs (AMD EPYC).", "search for the step's paths with the learned potential PET-MAD and D3(BJ) (134 atoms): 4,088 s on 32 vCPUs (AMD EPYC).", "r²SCAN+rVV10 search for saddles and their ends in the DFT code, with the learned potential PET-MAD choosing the steps (134 atoms): 2,590 s on 16 vCPUs (AMD EPYC).", "anneals by molecular dynamics, and relaxations with a learned potential, and not DFT (125 atoms): 46 s on one shared H100.", "rev-vdW-DF2 single point of a molecule in the DFT code, with a search for lower electronic states, 2 runs (3 to 9 atoms): 9 to 25 s each on 8 vCPUs (AMD EPYC).", "optB88-vdW single point of a molecule in the DFT code, with a search for lower electronic states, 2 runs (3 to 9 atoms): 16 to 25 s each on 8 vCPUs (AMD EPYC).", "HSE06-D3(BJ) single point of a molecule in the DFT code, with a search for lower electronic states, 2 runs (3 to 9 atoms): 10 to 31 s each on 8 vCPUs (AMD EPYC).", "ωB97M-V single point of a molecule in the DFT code, with a search for lower electronic states, 2 runs (3 to 9 atoms): 44 to 77 s each on 8 vCPUs (AMD EPYC).", "rev-vdW-DF2 single point, with a search for lower electronic states (131 atoms): 54 s on 16 vCPUs (AMD EPYC).", "optB88-vdW single point, with a search for lower electronic states (131 atoms): 48 s on 16 vCPUs (AMD EPYC).", "HSE06-D3(BJ) single point, with a search for lower electronic states (131 atoms): 20 s on one H100.", "ωB97M-V single point, with a search for lower electronic states (131 atoms): 27 s on one H100.", "rev-vdW-DF2 single points on 4 structures in the DFT code, with a search for lower electronic states (134 atoms): 218 s on 16 vCPUs (AMD EPYC).", "optB88-vdW single points on 4 structures in the DFT code, with a search for lower electronic states (134 atoms): 205 s on 16 vCPUs (AMD EPYC).", "HSE06-D3(BJ) single points on 4 structures in the DFT code, with a search for lower electronic states (134 atoms): 53 s on one H200.", "ωB97M-V single points on 4 structures in the DFT code, with a search for lower electronic states (134 atoms): 109 s on one H100.", "r²SCAN+rVV10 force constants by finite differences in the DFT code, 7 runs (125 to 134 atoms): 175 to 943 s each on 16 vCPUs (AMD EPYC).", "r²SCAN+rVV10 force constants by finite differences in the DFT code, 2 runs (3 to 9 atoms): 57 to 318 s each on 8 vCPUs (AMD EPYC)."]}